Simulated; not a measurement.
{"formula": "CsO2", "space_group": "I4/mmm", "property": "cell", "units": {"volume": "Å³ per atom", "a": "Å", "c": "Å"}, "notes": ["A calculated cell leaves out zero-point and thermal expansion, unless its method names them.", "The starting structure is a calculated one from the Materials Project, with 3 atoms in the primitive cell.", "Each ground state has the lowest of a few collinear magnetic orders, which needn't be the real crystal's.", "A method without structure_from relaxed the crystal itself. Its time sums all of its runs on this crystal, with any search of magnetic orders. A method with structure_from starts from that ground state, whose runs its time leaves out, and so does one with relaxed_again_from, which then relaxes the crystal by its own method. Runs on elements and free atoms, which many crystals share, are mostly left out too. Machines differ, so like runs' times can differ severalfold. K-points are counted before symmetry."], "notes_on_several_methods": [{"methods": ["MACE-MPA-0 (a learned potential that was trained on PBE), at its own relaxed structure and not DFT's", "PET-OMat (a learned potential that was trained on PBE), at its own relaxed structure and not DFT's", "PET-OMATPES (a learned potential that was trained on r²SCAN), at its own relaxed structure and not DFT's", "LDA", "AM05", "BLYP", "PBE", "PBEsol", "revPBE", "RPBE", "BEEF-vdW", "optB86b-vdW", "optB88-vdW", "PBE+D3", "rev-vdW-DF2", "revPBE+D3", "rVV10", "vdW-DF-cx", "vdW-DF3-opt2", "LAK"], "note": "The ground state's runs didn't search the filling of the open d or f shell, so a state of lower energy, perhaps with a gap, may have been missed."}], "calculated": {"learned potentials": [{"method": "MACE-MPA-0 (a learned potential that was trained on PBE), at its own relaxed structure and not DFT's", "program": "UPET 0.3.1; MACE 0.3.16; ASE 3.30", "calculation": "a look by learned potentials", "values": {"volume": 24.4}, "vCPU_hours": 0.47, "longest_run": "The learned potentials MACE-MPA-0, PET-MAD, PET-OMat and PET-OMATPES, relaxation in each (6 atoms): 64 s on 4 vCPUs (AMD EPYC)", "time_is_shared_with": ["PET-OMATPES", "PET-OMat"]}, {"method": "PET-OMat (a learned potential that was trained on PBE), at its own relaxed structure and not DFT's", "program": "UPET 0.3.1; MACE 0.3.16; ASE 3.30", "calculation": "a look by learned potentials", "values": {"volume": 24.76}, "vCPU_hours": 0.47, "longest_run": "The learned potentials MACE-MPA-0, PET-MAD, PET-OMat and PET-OMATPES, relaxation in each (6 atoms): 64 s on 4 vCPUs (AMD EPYC)", "time_is_shared_with": ["PET-OMATPES", "MACE-MPA-0"]}, {"method": "PET-OMATPES (a learned potential that was trained on r²SCAN), at its own relaxed structure and not DFT's", "program": "UPET 0.3.1; MACE 0.3.16; ASE 3.30", "calculation": "a look by learned potentials", "values": {"volume": 23.23}, "vCPU_hours": 0.47, "longest_run": "The learned potentials MACE-MPA-0, PET-MAD, PET-OMat and PET-OMATPES, relaxation in each (6 atoms): 64 s on 4 vCPUs (AMD EPYC)", "time_is_shared_with": ["PET-OMat", "MACE-MPA-0"]}], "the local density approximation": [{"method": "LDA", "program": "our DFT code", "values": {"volume": 20.58, "a": 4.203, "c": 6.989}, "magnetic_order": "ferromagnetic", "vCPU_hours": 0.5, "longest_run": "Our DFT code, LDA single point with band energies (3 atoms, 3,456 k-points, bands at 301 k-points, spin-polarised): 27 s on 4 vCPUs (Intel Xeon)"}], "GGAs": [{"method": "AM05", "program": "VASP 6.6.1", "values": {"volume": 23.64, "a": 4.413, "c": 7.285}, "magnetic_order": "ferromagnetic"}, {"method": "BLYP", "program": "our DFT code", "values": {"volume": 25.92, "a": 4.556, "c": 7.491}, "magnetic_order": "ferromagnetic, undecided", "vCPU_hours": 4.4, "longest_run": "Our DFT code, BLYP relaxation (6 atoms, 1,728 k-points, spin-polarised, 9 steps): 12 min on 16 vCPUs (Intel Xeon)"}, {"method": "PBE", "program": "VASP 6.6.1", "values": {"volume": 24.52, "a": 4.466, "c": 7.376}, "magnetic_order": "ferromagnetic"}, {"method": "PBE", "program": "our DFT code", "values": {"volume": 24.5, "a": 4.464, "c": 7.376}, "magnetic_order": "ferromagnetic", "vCPU_hours": 0.71, "longest_run": "Our DFT code, PBE relaxation (6 atoms, 288 k-points, spin-polarised, 14 steps): 35 s on 16 vCPUs (AMD EPYC)"}, {"method": "PBEsol", "program": "our DFT code", "values": {"volume": 22.32, "a": 4.322, "c": 7.168}, "magnetic_order": "ferromagnetic", "vCPU_hours": 0.55, "longest_run": "Our DFT code, PBEsol single point with band energies (3 atoms, 3,456 k-points, bands at 307 k-points, spin-polarised): 29 s on 4 vCPUs (Intel Xeon)"}, {"method": "PBEsol", "program": "VASP 6.6.1", "values": {"volume": 22.36, "a": 4.325, "c": 7.172}, "magnetic_order": "ferromagnetic"}, {"method": "revPBE", "program": "our DFT code", "values": {"volume": 26.97, "a": 4.61, "c": 7.614}, "magnetic_order": "ferromagnetic, undecided", "vCPU_hours": 2.0, "longest_run": "Our DFT code, revPBE relaxation (12 atoms, 864 k-points, spin-polarised, 5 steps): 2.6 min on 16 vCPUs (Intel Xeon)"}, {"method": "RPBE", "program": "our DFT code", "values": {"volume": 27.62, "a": 4.646, "c": 7.677}, "magnetic_order": "ferromagnetic, undecided", "vCPU_hours": 2.4, "longest_run": "Our DFT code, RPBE relaxation (12 atoms, 75 k-points, spin-polarised, 5 steps): 1.9 min on 16 vCPUs (AMD EPYC)"}], "GGAs with dispersion forces": [{"method": "BEEF-vdW", "program": "VASP 6.6.1", "values": {"volume": 25.97, "a": 4.54, "c": 7.562}, "magnetic_order": "ferromagnetic, undecided"}, {"method": "optB86b-vdW", "program": "VASP 6.6.1", "values": {"volume": 22.73, "a": 4.339, "c": 7.243}, "magnetic_order": "ferromagnetic"}, {"method": "optB88-vdW", "program": "VASP 6.6.1", "values": {"volume": 22.87, "a": 4.349, "c": 7.255}, "magnetic_order": "ferromagnetic"}, {"method": "PBE+D3", "program": "our DFT code", "values": {"volume": 23.59, "a": 4.405, "c": 7.293}, "magnetic_order": "ferromagnetic", "vCPU_hours": 0.81, "longest_run": "Our DFT code, PBE+D3 relaxation (6 atoms, 288 k-points, spin-polarised, 6 steps): 44 s on 16 vCPUs (AMD EPYC)"}, {"method": "rev-vdW-DF2", "program": "VASP 6.6.1", "values": {"volume": 22.9, "a": 4.353, "c": 7.251}, "magnetic_order": "ferromagnetic"}, {"method": "revPBE+D3", "program": "our DFT code", "values": {"volume": 25.04, "a": 4.497, "c": 7.431}, "magnetic_order": "ferromagnetic", "vCPU_hours": 1.4, "longest_run": "Our DFT code, revPBE+D3 relaxation (6 atoms, 1,728 k-points, spin-polarised, 8 steps): 1.7 min on 16 vCPUs (AMD EPYC)"}, {"method": "rVV10", "program": "VASP 6.6.1", "values": {"volume": 22.74, "a": 4.346, "c": 7.225}, "magnetic_order": "ferromagnetic"}, {"method": "vdW-DF-cx", "program": "VASP 6.6.1", "values": {"volume": 22.78, "a": 4.342, "c": 7.252}, "magnetic_order": "ferromagnetic"}, {"method": "vdW-DF2", "program": "VASP 6.6.1", "values": {"volume": 24.86}, "magnetic_order": "antiferromagnetic", "notes_on_the_results": {"notes": ["Its relaxed structure has space group C2/m."]}}, {"method": "vdW-DF3-opt2", "program": "VASP 6.6.1", "values": {"volume": 22.53, "a": 4.329, "c": 7.215}, "magnetic_order": "ferromagnetic"}], "meta-GGAs": [{"method": "LAK", "program": "VASP 6.6.1", "values": {"volume": 23.35, "a": 4.381, "c": 7.298}, "magnetic_order": "ferromagnetic, undecided"}, {"method": "MS2", "program": "VASP 6.6.1", "values": {"volume": 23.85}, "magnetic_order": "ferromagnetic, undecided"}, {"method": "revTPSS", "program": "VASP 6.6.1", "values": {"volume": 25.11}, "magnetic_order": "antiferromagnetic, undecided", "notes_on_the_results": {"notes": ["Its relaxed structure has space group Fmmm."]}}, {"method": "r²SCAN", "program": "VASP 6.6.1", "values": {"volume": 24.09, "a": 4.412, "c": 7.426}, "magnetic_order": "antiferromagnetic, undecided"}, {"method": "r²SCAN+D3", "program": "our DFT code", "values": {"volume": 23.63, "a": 4.381, "c": 7.385}, "magnetic_order": "antiferromagnetic", "vCPU_hours": 1.8, "longest_run": "Our DFT code, r²SCAN+D3 relaxation (6 atoms, 288 k-points, spin-polarised, 6 steps): 2.5 min on 16 vCPUs (AMD EPYC)"}, {"method": "r²SCAN+D4", "program": "our DFT code", "values": {"volume": 23.75, "a": 4.389, "c": 7.399}, "magnetic_order": "antiferromagnetic", "vCPU_hours": 0.97, "longest_run": "Our DFT code, r²SCAN+D4 relaxation (6 atoms, 128 k-points, spin-polarised, 6 steps): 92 s on 4 vCPUs (Intel Xeon)"}, {"method": "SCAN", "program": "VASP 6.6.1", "values": {"volume": 23.25}, "magnetic_order": "ferromagnetic"}], "hybrid functionals": [{"method": "B3LYP", "program": "our DFT code", "values": {"volume": 25.47}, "magnetic_order": "antiferromagnetic", "vCPU_hours": 13, "longest_run": "Our DFT code, B3LYP relaxation (6 atoms, 256 k-points, spin-polarised, 11 steps): 24 min on 16 vCPUs (AMD EPYC)"}, {"method": "HSE06", "program": "our DFT code", "values": {"volume": 24.49}, "magnetic_order": "antiferromagnetic", "vCPU_hours": 11, "longest_run": "Our DFT code, HSE06 relaxation (6 atoms, 256 k-points, spin-polarised, 10 steps): 26 min on 16 vCPUs (AMD EPYC)"}, {"method": "HSE06", "program": "VASP 6.6.1", "values": {"volume": 24.99}, "magnetic_order": "antiferromagnetic, undecided", "notes_on_the_results": {"notes": ["Its relaxed structure has space group Fmmm."]}}, {"method": "HSE06+D3", "program": "our DFT code", "values": {"volume": 23.53}, "magnetic_order": "antiferromagnetic", "vCPU_hours": 3.2, "longest_run": "Our DFT code, HSE06+D3 relaxation (6 atoms, 64 k-points, spin-polarised, 5 steps): 3.1 min on 16 vCPUs (AMD EPYC)", "notes_on_the_results": {"notes": ["Its relaxed structure has space group Fmmm."]}}, {"method": "HSEsol", "program": "our DFT code", "values": {"volume": 22.79}, "magnetic_order": "antiferromagnetic", "vCPU_hours": 9.3, "longest_run": "Our DFT code, HSEsol relaxation (6 atoms, 256 k-points, spin-polarised, 10 steps): 19 min on 16 vCPUs (AMD EPYC)"}, {"method": "PBE0", "program": "our DFT code", "values": {"volume": 24.43}, "magnetic_order": "antiferromagnetic", "vCPU_hours": 21, "longest_run": "Our DFT code, PBE0 relaxation (6 atoms, 256 k-points, spin-polarised, 10 steps): 54 min on 16 vCPUs (AMD EPYC)"}, {"method": "r²SCAN0", "program": "our DFT code", "values": {"volume": 23.46}, "magnetic_order": "antiferromagnetic", "vCPU_hours": 15, "longest_run": "Our DFT code, r²SCAN0 relaxation (6 atoms, 256 k-points, spin-polarised, 10 steps): 34 min on 16 vCPUs (AMD EPYC)"}, {"method": "r²SCANh", "program": "our DFT code", "values": {"volume": 23.48}, "magnetic_order": "antiferromagnetic", "vCPU_hours": 11, "longest_run": "Our DFT code, r²SCANh relaxation (6 atoms, 256 k-points, spin-polarised, 7 steps): 16 min on 16 vCPUs (AMD EPYC)"}]}, "without_a_value": [{"methods": ["r²SCAN-L in VASP"], "why": "Our set-up doesn't run it."}, {"methods": ["OFR2 in VASP"], "why": "Our set-up doesn't run it."}], "notes_on_the_results": {"notes_on_several_methods": [{"methods": ["MS2", "HSE06 in our DFT code", "PBE0", "r²SCAN0"], "note": "Its relaxed structure has space group Immm."}, {"methods": ["SCAN", "B3LYP", "HSEsol", "r²SCANh"], "note": "Its relaxed structure has space group Immm, to within 0.1 Å."}]}}